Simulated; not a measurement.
{"formula": "InAlSe2", "space_group": "C2/c", "property": "refractive index and optical absorption", "method": {"name": "r²SCAN+rVV10 by independent particles, moved to HSE06's gap, without excitons, local fields, phonons or spin–orbit coupling", "program": "dft", "known_error": "In our tests on 54 crystals with direct gaps over 1.2 eV, it missed the refractive index measured below the gap by 3% on average, while Abbe numbers were about a quarter too high, and absorption near the edge was often only half the measured."}, "notes": ["Coordinates of k are in the reciprocal axes of the conventional cell."], "caution": "Some of these results are doubtful; see the notes after them.", "structure": {"cell": {"a": 10.271, "b": 8.304, "c": 6.141, "beta": 126.98}, "sites": [["In", "4e", 0, 0.0572, 0.25], ["Al", "4e", 0, 0.5076, 0.25], ["Se", "8f", 0.1588, 0.3426, 0.6525]], "relaxed_in": "r²SCAN+rVV10", "starting_structure": "a calculated one from the Alexandria database"}, "values": {"refractive_index_at_long_wavelengths": 3.01, "electronic_permittivity": 9.05, "refractive_index_at_589_nm": 3.13, "refractive_index_at_589_nm_by_polarisation": {"along c": 3.16, "perpendicular to the bc plane": 3.21, "along b": 3.26}, "birefringence_at_long_wavelengths": 0.589, "birefringence_at_589_nm": 0.101, "abbe_number": null, "onset_of_direct_absorption_at_1_per_μm_eV": 1.4, "onset_above_band_gap_eV": 0.83, "onset_of_direct_absorption_at_10_per_μm_eV": 1.63, "direct_absorption_at_589_nm_per_μm": 13, "efficiency_of_an_ideal_solar_cell_0.5_μm_thick_by_direct_absorption_percent": 9.5}, "ground_state": {"method": "r²SCAN+rVV10", "program": "dft", "energy_above_hull_meV_per_atom": 43, "magnetic_order": "none"}, "notes_on_the_results": {"notes": ["Every transition is moved up by 0.25 eV, which makes the least direct gap 0.98 eV, as in HSE06. The band gap in HSE06 is 0.57 eV, and without phonons nothing is absorbed between the two.", "The transition across r²SCAN+rVV10's least direct gap, at the zone-boundary point k = (0, 1, 0), is forbidden or nearly so: its Kane energy 2|p|²/m is under 0.01 eV. The first transition at that point whose mean Kane energy is 1 eV or more lies 0.56 eV higher.", "Direct absorption that is under 1 per μm, but can still matter in a thick piece, begins at the least direct gap of 0.98 eV.", "Some polarisation reaches 1 per μm at 1.28 eV, and at 2.02 eV all of them do, a spread of 0.74 eV. The first polarisation lies at 7° from c and the last perpendicular to the bc plane, 82° apart.", "Up to 8 eV, the mean ε₂, smoothed by 0.1 eV, has peaks of 4.7 at 1.8 eV, 6.7 at 2.8 eV, 11 at 4.0 eV and 11 at 5.0 eV.", "Light of 589 nm lies above the direct gap, so the index there is the real part of a complex one, which we haven't tested and which can change fast with the wavelength. The mean index rises by 0.1315 from 656 to 486 nm, for an Abbe number of 16.2, which doesn't count, since the crystal absorbs at or near those wavelengths.", "Sunlight (AM1.5G) offers 63.7 mA/cm² above the band gap of 0.57 eV, of which a film 500 nm thick on a mirror, with no reflection at its front, absorbs 35.5 by direct transitions. With only the radiative loss of a perfect absorber with that gap, a film's efficiency would be 9.5%. With so indirect a gap a real film also absorbs with a phonon's help, as silicon does, and could be far more efficient.", "The onsets share the error of HSE06's gap. In our tests on 27 semiconductors to which it gave under 1 eV, HSE06 missed the measured gap by 0.2 eV on average.", "The remaining notes are on the crystal's structure and ground state.", "The crystal lies 43 meV per atom above another structure of this formula, one from OQMD in space group I4/mcm.", "In r²SCAN+rVV10, a gap as narrow as this crystal's is often half the real one, or less."]}, "run_times": {"this_property": ["HSE06 single point with band energies (8 atoms, 80 k-points, bands at 1 k-point): 14 s on 16 vCPUs (AMD EPYC).", "r²SCAN+rVV10 single point with independent-particle optics (8 atoms, 180 k-points, 87 bands, k·p interpolation between the k-points): 50 s on 4 vCPUs (AMD EPYC).", "r²SCAN+rVV10 single point with independent-particle optics (8 atoms, 180 k-points, 1 k-point for the optics, 13 empty bands): 27 s on 4 vCPUs (AMD EPYC).", "Together these used 8.9 vCPU-minutes."]}}